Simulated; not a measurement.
{"formula": "Sc2HBr3", "space_group": "C2/m", "property": "plasma frequency and Fermi velocity", "method": {"name": "r²SCAN+rVV10", "program": "The DFT code and BoltzTraP2 26.3.1", "known_error": "In our tests on 28 metals, its plasma frequencies missed the measured ones by 13% in the median and were mostly too high, most of all in the magnets Fe and FeSn, at 1.7 and 2.6 times the measured."}, "notes": ["BoltzTraP2 interpolated the bands from 636 irreducible k-points. The sums over the Fermi surface are at 300 K, without spin–orbit coupling. The plasma frequency is Drude's, unscreened. All electrons are taken to have one mean free path λ, which isn't calculated. Correlations that make electrons heavier are left out.", "These are the figures of the magnetic order that is given, and can change much with that order.", "The remaining notes are on the crystal's structure and ground state.", "Without a U, r²SCAN+rVV10 can turn an insulating oxide or halide with moments into a metal.", "r²SCAN+rVV10 can give a metal moments that are too large, or that the real one lacks, and can choose the wrong order."], "caution": "Some of these results are doubtful; see the notes after them.", "structure": {"cell": {"a": 16.661, "b": 3.604, "c": 9.919, "beta": 109.35}, "sites": [["Sc", "4i", 0.0816, 0, 0.2641], ["Sc", "4i", 0.4203, 0, 0.0301], ["H", "4i", 0.4532, 0, 0.8492], ["Br", "4i", 0.0823, 0, 0.7607], ["Br", "4i", 0.1987, 0, 0.134], ["Br", "4i", 0.3598, 0, 0.5327]], "relaxed_in": "r²SCAN+rVV10", "starting_structure": "a calculated one from the Alexandria database"}, "values": {"plasma_frequency_eV": 1.06, "rms_fermi_velocity_1e5_m_per_s": 2.07, "resistivity_times_mean_free_path_1e-16_ohm_m2": 95.8, "lowest_plasma_frequency_eV": 0.27, "highest_plasma_frequency_eV": 1.77, "resistivity_times_mean_free_path_along_best_axis_1e-16_ohm_m2": 34.2, "resistivity_times_mean_free_path_along_worst_axis_1e-16_ohm_m2": null, "spin_polarisation_of_current_percent": 100}, "ground_state": {"method": "r²SCAN+rVV10", "program": "dft", "energy_above_hull_meV_per_atom": 64, "magnetic_order": "ferromagnetic", "kind_of_order_is_decided_in_this_method": false}, "notes_on_the_results": {"notes": ["The plasma frequency is 1.77 eV along b, 0.39 at 7° from the normal to the bc plane and 0.27 at 7° from c, with a root mean square of 1.06.", "The resistivity times λ is 34.2 × 10⁻¹⁶ Ω m² along b, 804 at 4° from the normal to the bc plane and 1200 at 4° from c, with a harmonic mean of 95.8. A product of over 999 isn't given as a value, since it is only rough, and the k-mesh's noise can make it far too low.", "The mean plasma frequency is 1.06 eV for the majority spin and 0.01 eV for the minority spin, which add in squares. In these sums the two spins have 0.23 and 0.00 states per eV and atom. With one relaxation time, the current's spin polarisation is 100%, in favour of the majority spin.", "Its free electrons move almost only along one direction. Such a metal often opens a gap by a Peierls distortion, which needs a larger cell or less symmetry than the relaxation allows.", "In this method it has few carriers, whose number rests on a slight overlap of the bands, so these figures are only rough.", "The remaining notes are on the crystal's structure and ground state.", "The magnetic order is undecided, since the lowest states are too close to rank with confidence."]}, "run_times": {"this_property": ["r²SCAN+rVV10 single point with band energies, 5 runs (12 atoms, 432 k-points, spin-polarised): from 30 s (bands at 320 k-points) to 84 s (bands at 636 k-points) on 16 vCPUs (Intel Xeon), summing to 4.1 min.", "BoltzTraP2, band interpolation and Boltzmann transport, 3 runs (12 atoms, 6 bands): from 2 s (211 irreducible k-points) to 4 s (636 irreducible k-points) on 4 vCPUs (AMD EPYC), summing to 9 s.", "Together these used 66 vCPU-minutes."]}}